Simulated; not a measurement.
{"formula": "C11H15N3O6", "space_group": "P-1", "property": "refractive index and optical absorption", "method": {"name": "r²SCAN+rVV10 by independent particles, moved to HSE06's gap, without excitons, local fields, phonons or spin–orbit coupling", "program": "dft", "known_error": "In our tests on three crystals of molecules or rare-gas atoms the refractive index was 6 to 9% too high, partly because their relaxed cells are denser than the measured ones."}, "notes": ["Local fields, which are strong in a molecule or a molecular ion, would lower the index most along its bonds, and can halve the birefringence, though they hardly changed a carbonate's.", "The onsets rest on HSE06's gap, which is too narrow in such crystals, and leave out excitons, which lower a real edge and so take back much of that error, or reverse it. In our two tests, that gap lay 0.3 and 0.4 eV above the measured edge of absorption.", "Coordinates of k are in the reciprocal axes of the conventional cell."], "caution": "Some of these results are doubtful; see the notes after them.", "values": {"refractive_index_at_long_wavelengths": 1.75, "electronic_permittivity": 3.07, "refractive_index_at_589_nm": 1.81, "refractive_index_at_589_nm_by_polarisation": {"at 41° from b": 1.56, "at 28° from c": 1.84, "at 25° from a": 2.0}, "birefringence_at_long_wavelengths": 0.37, "birefringence_at_589_nm": 0.439, "abbe_number": null, "onset_of_direct_absorption_at_1_per_μm_eV": 2.69, "onset_above_band_gap_eV": 0.02, "onset_of_direct_absorption_at_10_per_μm_eV": 3.86, "direct_absorption_at_589_nm_per_μm": 0, "efficiency_of_an_ideal_solar_cell_0.5_μm_thick_by_direct_absorption_percent": 3.4}, "structure": {"cell": {"a": 6.86, "b": 8.056, "c": 11.199, "alpha": 90.05, "beta": 85.92, "gamma": 80.09}, "sites": [["C", "2i", 0.0704, 0.29, 0.4232], ["C", "2i", 0.0789, 0.8077, 0.3911], ["C", "2i", 0.0772, 0.7792, 0.5134], ["C", "2i", 0.0709, 0.2402, 0.6705], ["C", "2i", 0.1782, 0.5974, 0.069], ["C", "2i", 0.2221, 0.3322, 0.4853], ["C", "2i", 0.2213, 0.3102, 0.6092], ["C", "2i", 0.3314, 0.6806, 0.0871], ["C", "2i", 0.3556, 0.3939, 0.8064], ["C", "2i", 0.3837, 0.3658, 0.6712], ["C", "2i", 0.3893, 0.4273, 0.1634], ["H", "2i", 0.0646, 0.31, 0.328], ["H", "2i", 0.0452, 0.641, 0.0241], ["H", "2i", 0.0707, 0.2197, 0.7658], ["H", "2i", 0.1082, 0.9539, 0.8773], ["H", "2i", 0.1432, 0.2396, 0.1233], ["H", "2i", 0.1977, 0.8609, 0.3456], ["H", "2i", 0.1921, 0.0444, 0.9808], ["H", "2i", 0.2384, 0.0708, 0.1804], ["H", "2i", 0.2339, 0.4999, 0.8251], ["H", "2i", 0.3389, 0.388, 0.4397], ["H", "2i", 0.3134, 0.2839, 0.8511], ["H", "2i", 0.3592, 0.8035, 0.0612], ["H", "2i", 0.4296, 0.9973, 0.7968], ["H", "2i", 0.4661, 0.319, 0.2078], ["H", "2i", 0.4807, 0.0268, 0.3344], ["O", "2i", 0.1332, 0.118, 0.1287], ["O", "2i", 0.2204, 0.0062, 0.897], ["O", "2i", 0.2631, 0.7577, 0.6776], ["O", "2i", 0.3434, 0.9158, 0.5327], ["O", "2i", 0.4521, 0.9918, 0.2556], ["O", "2i", 0.4689, 0.6037, 0.3848], ["N", "2i", 0.2156, 0.4387, 0.1172], ["N", "2i", 0.2391, 0.8203, 0.5786], ["N", "2i", 0.4657, 0.5701, 0.1464]], "relaxed_in": "r²SCAN+rVV10", "starting_structure": "a measured one from the Crystallography Open Database"}, "ground_state": {"method": "r²SCAN+rVV10", "program": "dft", "energy_above_hull_meV_per_atom": 281, "magnetic_order": "none"}, "notes_on_the_results": {"notes": ["Every transition is moved up by 0.88 eV, which makes the least direct gap 2.67 eV, as in HSE06. That is also its band gap, to within 0.02 eV.", "The transition across r²SCAN+rVV10's least direct gap, at the zone-boundary point k = (0, 0.5, 0), is forbidden or nearly so: its Kane energy 2|p|²/m is under 0.01 eV. The first transition at that point whose mean Kane energy is 1 eV or more lies 1.18 eV higher.", "Some polarisation reaches 1 per μm at 2.67 eV, but from 2.87 to 3.31 eV none does, and only at 4.00 eV do they all. The first polarisation lies at 43° from a and the last at 40° from b, 47° apart. In between, the strongest absorption falls back to 0.00 per μm, at 3.02 eV.", "Up to 10 eV, the mean ε₂, smoothed by 0.1 eV, has peaks of 2.8 at 4.1 eV, 2.0 at 5.4 eV, 4.2 at 6.4 eV and 2.0 at 7.6 eV.", "The mean index rises by 0.0563 from 656 to 486 nm, for an Abbe number of 14.4, which doesn't count, since the crystal absorbs at or near those wavelengths.", "Sunlight (AM1.5G) offers 4.4 mA/cm² above the band gap of 2.66 eV, of which a film 500 nm thick on a mirror, with no reflection at its front, absorbs 1.6. With only the radiative loss of a perfect absorber with that gap, a film's efficiency would be 3.4%.", "A weaker band lies below the main absorption, and the onset at 1 per μm may be either's.", "The remaining notes are on the crystal's structure and ground state.", "Its volume ends 10% smaller than in the measured structure from which it began. The calculation leaves out thermal and zero-point expansion.", "In our tests on crystals of molecules, so narrow a gap in r²SCAN+rVV10 was typically 25 to 40% narrower than HSE06's, which may itself be too narrow."]}, "run_times": {"this_property": ["HSE06 single point with band energies (70 atoms, 18 k-points, bands at 7 k-points): 38 s on 32 vCPUs (Intel Xeon).", "r²SCAN+rVV10 single point with independent-particle optics (70 atoms, 32 k-points, 266 bands, k·p interpolation between the k-points): 43 s on 16 vCPUs (AMD EPYC).", "r²SCAN+rVV10 single point with independent-particle optics (70 atoms, 32 k-points, 1 k-point for the optics, 88 empty bands): 45 s on 16 vCPUs (Intel Xeon).", "Together these used 44 vCPU-minutes."]}}